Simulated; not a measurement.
{"formula": "Li4Ni3Fe(PO4)4", "space_group": "Pm", "property": "orbital make-up of the electronic states", "method": {"name": "r²SCAN+U (U = 2.4 eV on Ni and 2.5 eV on Fe), with Löwdin's projections of the states", "program": "our DFT code", "known_error": "In our tests on eleven compounds of Cr to Ni, VASP's U, which acts on other orbitals than our DFT code's, gave the d states 1 to 9 points more of the valence edge, in one made the lowest empty state another band's, and moved the d states' centre up by up to 0.4 eV and the anion's p down by up to 0.6 in the five where those were compared, while another choice of orbitals often changes a share by 10 to 60% of itself."}, "notes": ["Our DFT code projects the states on free atoms' orbitals, made orthogonal by Löwdin's method, and our own script averages over energy, so counts and shares are approximate.", "A shell's centre is the mean energy of the middle 80% of its filled states, over all its element's atoms, and its marks are the means around their 10% and 90% points. Its count includes its share of the bonds, so a formally empty shell has one too.", "What a shell has below the lowest energy that is counted, as in the 2s bands of N, O and F, is left out, so its count can be short.", "Energies are from the valence-band top, and states are counted down to −12 eV. A shell may have gaps between its marks, so its centre is a mean and needn't be a level. Weight in a distant band can pull a mark far out, and the centre too.", "The U lowers the filled states of the shell that it acts on and raises the empty ones, so these figures depend on its size.", "The shares of the highest filled and the lowest empty state are means over any states that are degenerate with them. Those within 0.3 eV can differ, since a flatter band nearby can outweigh that state.", "The rest of the states lies in shells that aren't named, such as most elements' outer s, or in no orbital, as between the atoms. Most metals' empty p shells aren't projected on, so their neighbours' counts and shares take in part of that weight.", "The remaining notes are on the crystal's structure and ground state.", "In our tests on oxides, the gap in r²SCAN with a U missed measured ones by 0.5 eV on average, and was about as often too wide as too narrow.", "r²SCAN+U can choose the wrong magnetic order, or give one to a crystal that really has none."], "caution": "The crystal's structure or ground state is in some doubt; see the notes after the results.", "structure": {"cell": {"a": 4.679, "b": 5.895, "c": 10.104, "beta": 90.13}, "sites": [["Li", "2c", 0, 0.2498, 0], ["Li", "2c", 0.5005, 0.2514, 0.4947], ["Ni", "1a", 0.0166, 0, 0.7193], ["Ni", "1a", 0.4825, 0, 0.2233], ["Ni", "1b", 0.9814, 0.5, 0.2733], ["Fe", "1b", 0.5271, 0.5, 0.7745], ["P", "1a", 0.5815, 0, 0.9039], ["P", "1a", 0.9172, 0, 0.4031], ["P", "1b", 0.0836, 0.5, 0.5864], ["P", "1b", 0.4149, 0.5, 0.0942], ["O", "1a", 0.2424, 0, 0.3983], ["O", "1a", 0.2563, 0, 0.8974], ["O", "1a", 0.7002, 0, 0.0462], ["O", "1a", 0.7963, 0, 0.545], ["O", "1b", 0.208, 0.5, 0.4449], ["O", "1b", 0.2926, 0.5, 0.9527], ["O", "1b", 0.7407, 0.5, 0.0977], ["O", "1b", 0.7586, 0.5, 0.5881], ["O", "2c", 0.2195, 0.2915, 0.6578], ["O", "2c", 0.2759, 0.2921, 0.1649], ["O", "2c", 0.7228, 0.2051, 0.8318], ["O", "2c", 0.7766, 0.2068, 0.3315]], "relaxed_in": "r²SCAN+U (U = 2.4 eV on Ni and 2.5 eV on Fe)", "starting_structure": "a calculated one from the Materials Project"}, "values": {"filled_shells": {"Ni 3d": {"electrons_per_atom": 8.2, "centre_eV": -3.96, "lower_mark_eV": -6.6, "upper_mark_eV": -2.3}, "Fe 3d": {"electrons_per_atom": 6.2, "centre_eV": -3.2, "lower_mark_eV": -6.2, "upper_mark_eV": -0.3}, "P 3p": {"electrons_per_atom": 1.0, "centre_eV": -7.07, "lower_mark_eV": -8.1, "upper_mark_eV": -4.5}, "O 2p": {"electrons_per_atom": 5.1, "centre_eV": -4.83, "lower_mark_eV": -8.1, "upper_mark_eV": -2.3}}, "shares_within_0.3_eV_of_the_valence_band_top_percent": {"Fe 3d": 92, "O 2p": 6, "the rest": 1}, "shares_within_0.3_eV_of_the_conduction_band_bottom_percent": {"Ni 3d": 87, "O 2p": 8, "P 3p": 1, "the rest": 4}, "shares_of_the_highest_filled_state_percent": {"Fe 3d": 91, "O 2p": 8, "the rest": 1}, "shares_of_the_lowest_empty_state_percent": {"Ni 3d": 88, "O 2p": 6, "P 3p": 2, "the rest": 5}, "other_spins_edge_below_the_valence_band_top_eV": 1.27, "other_spins_edge_above_the_conduction_band_bottom_eV": 0.09, "top_and_bottom_have_opposite_spins": true}, "ground_state": {"method": "r²SCAN+U", "program": "our DFT code", "energy_above_hull_meV_per_atom": 2, "magnetic_order": "ferrimagnetic"}, "notes_on_the_results": {"notes": ["The remaining notes are on the crystal's structure and ground state.", "The electrons with a U may settle in several states, and this is the lowest that a search found in this cell."]}, "run_times": {"this_property": ["Our DFT code, r²SCAN+U single point with density of states (28 atoms, 90 k-points, 720-point k-mesh for the density of states, spin-polarised): 7.2 min on 16 vCPUs (Intel Xeon)."]}}